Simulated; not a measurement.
{"formula": "RbNa3(O2)4", "space_group": "I4/mmm", "property": "magnetic ordering temperature, exchange couplings and magnons", "method": {"name": "r²SCAN linear response, with a classical Monte Carlo", "program": "The DFT code and UppASD 6.0.2", "known_error": "Our tests had too few crystals with such spins to give its error, but a weak ferromagnet's temperature can be over ten times too high."}, "notes": ["These values belong to the calculated collinear order, which may well not be the real one, and another order would have others.", "The spins are turned slightly, with all the electrons free to relax, and the energy is mapped on E = −Σ J e·e over pairs of unit vectors, so a positive J favours parallel spins.", "The response is on a k-mesh of 512 points, with 132 empty bands and a smearing of 0.1 eV.", "The Curie–Weiss temperature is much rougher than an ordering temperature, and can have the wrong sign where couplings compete.", "The remaining notes are on the crystal's structure and ground state.", "r²SCAN can give a metal moments that are too large, or that the real one lacks, and can choose the wrong order."], "caution": "Some of these results are doubtful; see the notes after them.", "structure": {"cell": {"a": 6.471, "c": 8.469}, "sites": [["Rb", "2a", 0, 0, 0], ["Na", "2b", 0, 0, 0.5], ["Na", "4d", 0, 0.5, 0.25], ["O", "16m", 0.2344, 0.2344, 0.3272]], "relaxed_in": "r²SCAN", "starting_structure": "a calculated one from the Alexandria database"}, "values": {"curie_temperature_K": null}, "ground_state": {"method": "r²SCAN", "program": "dft", "energy_above_hull_meV_per_atom": 27, "magnetic_order": "ferromagnetic", "kind_of_order_is_decided_in_this_method": false}, "notes_on_the_results": {"notes": ["None of the figures below is given as a value, since its spins lie on molecules or small clusters, whose atoms turn together, and the model takes each atom for a spin of its own.", "An oxide or a halide without a gap is often a false metal, whose couplings can be far from the real crystal's.", "In this calculation it is a metal. Its spins are O 0.50 μB, with what they induce around them.", "The chief couplings in meV, each with the first atom's number of such neighbours: O–O +232.6 (1 at 1.34 Å), +1.2 (1 at 2.93 Å), +8.0 (2 at 3.03 Å), +1.7 (2 at 3.44 Å), +1.5 (4 at 3.50 Å).", "All of one atom's couplings add up to: O +261 meV. The model fades them out between 7 and 14 Å, and each sum is of the faded ones, though the chief couplings are given whole.", "In the model this order is stable against every small turn, so no spiral, canting or other order lies lower.", "In a classical Monte Carlo (UppASD) it orders at 146 K, against 1010 K in mean field. Moments this small change their size as they turn, which the model leaves out, so the temperatures may be wrong by a factor of two or more. The Curie–Weiss temperature is +1010 K.", "Magnons, by UppASD's linear spin-wave theory without anisotropy: their band is 2040 meV wide, and the stiffness D of ħω = Dq² is 200 meV Å², the geometric mean of three principal values that run from 120 to 260. That is an exchange stiffness A of 1.8 pJ/m. The higher magnons would be broadened by the electrons' spin flips. The model holds these small moments at a fixed size, so its magnons may be far off.", "The remaining notes are on the crystal's structure and ground state.", "The magnetic order is undecided, since the lowest states are too close to rank with confidence.", "The crystal's O₂ or O₃ groups have unpaired electrons, which r²SCAN spreads into a band. The superoxides of K, Rb and Cs are really insulators (Kováčik et al., 2012, arXiv:1206.1423), and this crystal may well be one too."]}, "run_times": {"this_property": ["r²SCAN single point (12 atoms, 5×5×5 k-mesh, spin-polarised, light settings): 9 s on 4 vCPUs (Intel Xeon).", "r²SCAN single point with exchange couplings (12 atoms, 8×8×8 k-mesh, spin-polarised): 47 min on 16 vCPUs (Intel Xeon).", "UppASD, classical Heisenberg Monte Carlo temperature scan with the model's ground state and spin waves (8 spins and 2,064 couplings per cell, supercells of some thousands of spins): 24 s on 16 vCPUs (AMD EPYC).", "Together these used 13 vCPU-hours."]}}